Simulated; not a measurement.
{"formula": "AgSnTeSe4", "space_group": "Imma", "property": "optical response and colour of a metal", "method": {"name": "r²SCAN+rVV10", "program": "dft", "known_error": "In our tests on 21 metals, its reflectance near 633 nm missed the measured one by 4 percentage points in the median, but by 19 to 28 in copper, TiN and AuAl₂, and in an earlier test by 38 in VN."}, "notes": ["The spectrum is that of independent particles, without local fields or spin–orbit coupling. The free electrons' damping isn't calculated, but taken as 0.1 eV. The transitions between bands are smeared by 0.1 eV, and their lifetimes, which would smooth peaks and dips, are left out.", "A reflectance is a flat surface's at normal incidence, and the colour is that of its mirror reflection in daylight. They and ε are means over polarisations. The film is free-standing and has that mean ε, and the sunlight is AM1.5G. The sphere is far smaller than the wavelength, and a value for a range is a mean over photon energy.", "The lowest plasmon is taken as the first energy at which ε₁ rises through zero with an ε₂ under 2, or under 5 if that zero is sharp. The strongest peak of energy loss can lie far higher. Over 8 eV ε₁ often grazes zero, so the plasmon can be many eV wide, and another zero could have counted. Its energy hasn't been tested against measurement."], "structure": {"cell": {"a": 8.097, "b": 8.717, "c": 10.645}, "sites": [["Ag", "4e", 0, 0.25, 0.6463], ["Sn", "4c", 0.25, 0.25, 0.25], ["Te", "4a", 0, 0, 0], ["Se", "8h", 0, 0.0286, 0.2622], ["Se", "8i", 0.2279, 0.25, -0.0119]], "relaxed_in": "r²SCAN+rVV10", "starting_structure": "a calculated one from the Alexandria database"}, "values": {"unscreened_plasma_energy_of_free_electrons_eV": 2.41, "least_unscreened_plasma_energy_over_polarisations_eV": 1.74, "polarisation_of_plasmon_and_onset": "along b", "lowest_plasmon_eV": 16.37, "interband_onset_eV": null, "reflectance_percent": {"450 nm": 48, "550 nm": 45, "633 nm": 43, "650 nm": 43}, "permittivity_at_633_nm": {"ε1": 15, "ε2": 13}, "interband_ε2": {"0.5 eV": 11, "0.75 eV": 10, "1 eV": 4.1, "1.25 eV": 8.3, "1.5 eV": 8.2, "2 eV": 14, "3 eV": 21, "5 eV": 6.2}, "colour_CIELAB": {"L*": 73, "a*": 0, "b*": -4, "C*": 4}, "sunlight_absorbed_by_an_opaque_piece_percent": 58, "daylight_through_a_10_nm_film_percent": 26, "width_of_hyperbolic_range_eV": 0.0, "absorption_of_a_small_sphere_in_water_um2_per_um3": {"400 to 700 nm": 8.5, "700 to 1350 nm": 3.5}, "mean_interband_ε2_from_800_to_2500_nm": 8.4}, "ground_state": {"method": "r²SCAN+rVV10", "program": "dft", "energy_above_hull_meV_per_atom": 89, "magnetic_order": "none"}, "notes_on_the_results": {"notes": ["The free electrons' plasma energy is 2.41 eV (2.0 along a, 3.2 along b and 1.7 along c). The plasmon is given for light polarised along b, where the crystal conducts best. That polarisation's ε₁ first rises through zero at 0.94 eV, but with an ε₂ of 9.0 that is too damped to count as a plasmon. The lowest zero that is sharp, or has little loss, is the plasmon at 16.37 eV.", "Up to 8 eV, the mean ε₂ of the transitions between bands has a local peak of 21 at 3.0 eV. For light polarised along b, the ε₂ of the transitions between bands is already over 1 at 0.3 eV, the lowest energy that is looked at, so no onset is given. A clear window, in which it stays under 1 just above the plasmon, is looked for only where the plasmon lies under 5 eV.", "At 633 nm, depending on the polarisation, it reflects 42% along a, 46% along b and 42% along c, a contrast of 4 points.", "Between 0.5 and 5 eV, a small sphere of it in water absorbs with its most prominent peak at 0.93 eV, where its cross-section for each volume is 4.5 μm² per μm³ and ε is −0.57 + 9.4i for the polarisation that absorbs most. By 5 eV that cross-section has risen further, to 75. The sphere's plasmon needs ε₁ near −3.5 and a small ε₂.", "From 2.91 eV to 3.48 eV, ε₁ is negative for one polarisation and positive for another, and that is the widest of several such stretches. But to count as hyperbolic it has to be larger in size than ε₂ in both, and no such range is 0.05 eV wide. Within that stretch it comes nearest at 3.15 eV, where ε is −0.27 + 19i along a, −4.9 + 17i along b and 6.7 + 24i along c."]}, "run_times": {"this_property": ["r²SCAN+rVV10 single point with independent-particle optics (14 atoms, 192 k-points, 48-point k-mesh for the optics, 218 bands, k·p interpolation between the k-points): 59 s on 16 vCPUs (AMD EPYC)."]}}